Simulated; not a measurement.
{"material": "amorphous SiO₂/largely crystalline HfO₂ with an oxide layer of 50% Ag and 50% Lu, at 10.9×10¹⁴ cations/cm²", "family": "thinner and thicker dipole layers between amorphous silica and largely crystalline hafnia", "design": {"dopant": "Lu", "codopant": "Ag", "share": 50, "cations": 12}, "added_cations_1e14_per_cm2": {"Ag": 5.44, "Lu": 5.44}, "method": "Learned potentials made this structure. NEP89 quenched the two films, and PET-MAD relaxed them, and then, with every mass set to 25 u, melted the middle of the stack at 5000 K, held it at 3200 K for 4.5 ps, cooled it to 1400 K in 9 ps and then to 100 K, and relaxed it. r²SCAN at 500 eV (PAW, Γ point, dipole correction) then relaxed it for up to 12 steps, towards 0.12 eV/Å. Atoms tagged 0 stayed where the potentials put them, and those tagged 2 moved as one body. The undoped stacks' and crystalline oxides' values were calculated beforehand in the DFT code, with the same PAW files. A threshold shift is the vacuum step of a blank, which is the same stack with a layer of HfO₂, less this stack's. The blank's layer has as many cations as this one. What HSE06 adds to the blank is taken from a blank with eight. No cell was tested for whether bonds still join the silica to the hafnia.", "check_against_measurements": "At this dose the method failed its check. With La, Al and Y, mean shifts from the blank were 0.37 V off, where predicting no shift gives 0.29, though the three came out in the measured order. From the stack with no layer, which wasn't the check's zero, they were 0.20 V off. The measured values were interpolated or scaled from other doses, and the other elements and quantities are unchecked at this one. No measured shift was compared for Ag. No measured shift was compared for Lu.", "limits": "There is no silicon channel, gate metal or fixed charge, and the layer was put at the interface by hand. The potentials have no explicit long-range electrostatics. PET-MAD's energies favour large dipoles more than r²SCAN's do, so it probably exaggerates differences between layers. The slab's free faces can set its gap. The melt's height is fixed by an assumed volume for each oxide, which the added thickness mostly repeats.", "note": "This is one small glass. Its step scatters from glass to glass by 0.6 to 1.2 V, depending on the layer, so only the mean of many is a prediction. A state's shares are as the DFT code divides it among the atoms, and another division would give other shares.", "zero_of_the_shifts": "The blank only adds HfO₂ to HfO₂, which should shift nothing, yet its vacuum step lies 0.41 ± 0.05 V from that of the stack with no layer, for an unknown cause. So the zero of these shifts is unsure by about that much, and those from the blank were mostly more negative than the measured ones.", "threshold_shift_of_all_cells_V": {"mean": -1.001, "standard_error": 0.092, "cells": 122, "mean_from_the_stack_with_no_layer": -0.573}, "r2SCAN": {"vacuum_step_hafnia_less_silica_eV": -1.362, "slab_gap_eV": 2.491, "highest_filled_state_shares": {"O": 0.79, "Si": 0.03, "Hf": 0.0, "Ag": 0.17, "Lu": 0.0}, "lowest_empty_state_shares": {"O": 0.46, "Si": 0.06, "Hf": 0.0, "Ag": 0.47, "Lu": 0.01}, "threshold_shift_V": -1.429, "largest_force_left_eV_per_angstrom": 0.089, "dopants": {"Ag": {"effective_coordination_number": 3.3, "oxygen_bond_angstrom": 2.347, "share_of_its_oxygens_on_Si": 0.67, "share_of_its_oxygens_on_Hf": 0.33}, "Lu": {"effective_coordination_number": 5.3, "oxygen_bond_angstrom": 2.197, "share_of_its_oxygens_on_Si": 0.39, "share_of_its_oxygens_on_Hf": 0.64}}, "Si_O_Si_bridges": 40, "oxygens_on_one_Si": 16, "O_O_bonds": 0}, "structure_from_the_learned_potentials": {"cell_angstrom": [10.5, 10.5, 30.0], "elements": "O O O O O O Si O O O O Si O Si O O O O O O Si Si O O O Si O O Si Si O O Si O O O Si Si O O O Si O Si O Si O O O O O Si Si Si O O Si Si O Si O Si O Si O O O Si O O O Si O Hf Hf O O Hf O Hf Hf O O Hf O O Hf O O O O O Hf Hf Hf O O O O O O Hf O Hf O O O Hf O Hf O Hf Hf Hf O O Hf O O O O O O Hf O O O O O O O O Hf O O O Hf Hf O O Hf Hf O O Ag O O Lu Lu O Ag Lu O O Ag O Ag O O O Lu O Lu Ag O O Lu Ag", "tags": "011100101001001010101011100101000010110010110100011001110010010011011101122211221122222221111111222122221222111221111121211112221121122121222111111111111111111111111111", "positions_angstrom": [[5.513, 0.102, 5.745], [1.592, 2.56, 11.386], [9.799, 6.077, 12.732], [4.929, 7.508, 11.254], [1.048, 9.253, 6.508], [4.401, 6.578, 8.633], [4.33, 3.558, 9.934], [0.268, 1.223, 5.703], [2.139, 2.308, 17.051], [9.171, 1.807, 7.69], [7.974, 6.078, 5.575], [1.418, 1.65, 12.701], [6.774, 4.021, 6.554], [9.333, 6.546, 8.317], [9.754, 0.65, 10.054], [2.059, 8.61, 8.822], [9.629, 0.714, 16.48], [5.366, 3.629, 8.635], [9.321, 6.515, 9.971], [2.837, 3.448, 9.195], [4.368, 8.88, 11.99], [8.251, 4.642, 6.354], [4.355, 5.023, 10.692], [8.613, 4.286, 11.249], [7.142, 1.362, 12.592], [6.03, 10.327, 8.759], [4.247, 4.987, 6.591], [6.701, 0.504, 10.104], [10.263, 1.562, 8.842], [2.007, 8.511, 10.405], [8.074, 7.434, 7.762], [4.642, 2.486, 6.336], [9.298, 1.867, 6.07], [9.106, 3.44, 5.632], [0.496, 8.874, 10.914], [2.879, 0.58, 6.244], [7.082, 0.096, 11.637], [9.648, 6.423, 14.357], [4.71, 0.629, 8.218], [7.489, 8.835, 5.648], [3.853, 10.088, 18.681], [4.408, 0.924, 6.628], [2.531, 6.982, 10.645], [6.128, 3.667, 15.589], [7.22, 0.104, 7.705], [3.841, 9.502, 14.944], [5.75, 8.758, 8.522], [9.016, 5.047, 7.743], [2.831, 7.26, 6.688], [0.428, 7.293, 14.877], [8.479, 9.693, 11.683], [1.318, 0.357, 6.624], [1.547, 7.996, 7.414], [1.43, 3.563, 10.14], [2.018, 7.6, 17.628], [0.766, 4.928, 10.764], [7.268, 7.373, 6.329], [4.265, 6.544, 7.011], [5.671, 9.858, 12.12], [5.257, 3.793, 7.023], [1.049, 0.831, 8.161], [4.054, 6.533, 10.221], [5.643, 7.14, 6.369], [7.098, 10.354, 6.093], [4.754, 2.512, 11.044], [3.161, 9.466, 11.046], [0.276, 7.023, 7.697], [10.024, 10.13, 11.291], [3.727, 8.796, 13.454], [0.208, 3.039, 9.24], [8.124, 0.929, 5.431], [9.75, 5.421, 11.217], [7.887, 10.149, 18.773], [0.606, 1.854, 24.138], [0.606, 7.109, 24.136], [5.859, 3.007, 24.56], [9.297, 9.852, 20.936], [5.906, 3.492, 19.019], [9.36, 8.258, 24.561], [9.357, 9.694, 23.032], [0.51, 0.624, 20.476], [9.463, 1.85, 20.363], [2.351, 8.256, 24.562], [7.606, 7.11, 24.141], [7.606, 0.605, 22.552], [4.106, 0.604, 22.549], [2.356, 4.443, 23.039], [5.857, 8.258, 24.569], [9.357, 5.816, 24.51], [2.423, 4.592, 20.826], [5.876, 10.044, 20.652], [2.172, 7.119, 20.455], [5.922, 9.079, 18.709], [2.454, 8.718, 19.193], [9.225, 8.659, 19.125], [9.734, 5.254, 15.584], [7.61, 3.331, 22.745], [4.106, 5.856, 22.554], [0.609, 5.847, 22.557], [4.838, 0.325, 14.858], [0.608, 3.322, 22.747], [4.106, 7.107, 24.141], [5.853, 0.567, 24.506], [2.355, 9.692, 23.031], [7.607, 2.999, 15.587], [0.606, 8.571, 22.738], [2.359, 5.814, 24.511], [5.858, 4.447, 23.035], [4.065, 4.889, 18.702], [3.954, 5.99, 20.408], [9.362, 4.689, 20.922], [5.856, 9.695, 23.037], [9.36, 4.445, 23.038], [7.787, 5.976, 20.368], [7.424, 5.108, 18.563], [5.861, 5.018, 20.737], [2.424, 3.435, 18.665], [6.453, 7.634, 17.297], [2.354, 3.004, 24.567], [6.002, 2.235, 20.627], [4.107, 3.33, 22.75], [2.539, 5.426, 16.208], [4.272, 8.301, 15.898], [0.808, 6.366, 16.633], [5.41, 3.44, 14.141], [9.355, 0.564, 24.505], [4.107, 8.578, 22.752], [0.606, 0.597, 22.553], [0.85, 4.907, 18.534], [2.349, 9.972, 20.93], [7.605, 5.857, 22.557], [0.688, 2.394, 13.976], [7.76, 6.363, 16.646], [9.357, 3.006, 24.564], [5.854, 5.816, 24.509], [4.18, 2.354, 18.852], [7.607, 1.861, 24.134], [0.611, 5.711, 20.443], [7.606, 8.578, 22.75], [2.355, 0.562, 24.503], [4.105, 1.857, 24.135], [7.646, 0.973, 20.382], [0.574, 9.65, 18.992], [7.337, 7.804, 19.763], [9.553, 3.443, 18.648], [6.058, 5.254, 16.031], [5.423, 2.876, 16.84], [4.912, 1.659, 13.054], [4.105, 0.924, 20.435], [2.558, 10.226, 15.71], [6.939, 4.171, 12.636], [0.949, 1.094, 15.762], [4.4, 7.572, 19.174], [9.697, 7.102, 20.315], [7.083, 7.786, 10.018], [9.43, 7.277, 17.567], [1.807, 4.021, 14.841], [7.521, 2.318, 18.647], [1.861, 2.014, 19.941], [8.178, 6.998, 14.75], [7.679, 1.197, 16.87], [2.847, 1.199, 13.194], [4.268, 6.553, 16.925], [7.471, 2.945, 9.848], [0.302, 0.45, 12.442], [5.944, 0.034, 17.334], [4.13, 1.04, 16.936], [8.884, 2.42, 13.826]]}, "structure_after_r2SCAN": {"cell_angstrom": [10.5, 10.5, 30.0], "elements": "O O O O O O Si O O O O Si O Si O O O O O O Si Si O O O Si O O Si Si O O Si O O O Si Si O O O Si O Si O Si O O O O O Si Si Si O O Si Si O Si O Si O Si O O O Si O O O Si O Hf Hf O O Hf O Hf Hf O O Hf O O Hf O O O O O Hf Hf Hf O O O O O O Hf O Hf O O O Hf O Hf O Hf Hf Hf O O Hf O O O O O O Hf O O O O O O O O Hf O O O Hf Hf O O Hf Hf O O Ag O O Lu Lu O Ag Lu O O Ag O Ag O O O Lu O Lu Ag O O Lu Ag", "tags": "011100101001001010101011100101000010110010110100011001110010010011011101122211221122222221111111222122221222111221111121211112221121122121222111111111111111111111111111", "positions_angstrom": [[5.513, 0.102, 5.745], [1.664, 2.449, 11.271], [10.018, 6.104, 12.602], [4.952, 7.458, 11.221], [1.048, 9.253, 6.508], [4.401, 6.578, 8.633], [4.327, 3.546, 9.909], [0.268, 1.223, 5.703], [2.734, 2.345, 16.766], [9.171, 1.807, 7.69], [7.974, 6.078, 5.575], [1.448, 1.67, 12.649], [6.774, 4.021, 6.554], [9.333, 6.546, 8.317], [9.767, 0.665, 10.069], [2.059, 8.61, 8.822], [10.228, 0.855, 16.43], [5.366, 3.629, 8.635], [9.369, 6.517, 9.952], [2.837, 3.448, 9.195], [4.42, 8.846, 11.939], [8.251, 4.642, 6.354], [4.356, 5.0, 10.688], [8.701, 4.294, 11.213], [7.164, 1.377, 12.509], [6.03, 10.327, 8.759], [4.247, 4.987, 6.591], [6.735, 0.489, 10.083], [10.263, 1.562, 8.842], [2.031, 8.512, 10.403], [8.074, 7.434, 7.762], [4.642, 2.486, 6.336], [9.298, 1.867, 6.07], [9.106, 3.44, 5.632], [0.533, 8.894, 10.923], [2.879, 0.58, 6.244], [7.127, 0.073, 11.613], [10.031, 6.466, 14.206], [4.71, 0.629, 8.218], [7.489, 8.835, 5.648], [4.431, 10.018, 18.426], [4.408, 0.924, 6.628], [2.533, 6.975, 10.646], [6.52, 3.622, 15.352], [7.22, 0.104, 7.705], [4.117, 9.431, 14.859], [5.75, 8.758, 8.522], [9.016, 5.047, 7.743], [2.831, 7.26, 6.688], [0.906, 7.221, 14.633], [8.521, 9.68, 11.68], [1.318, 0.357, 6.624], [1.547, 7.996, 7.414], [1.45, 3.519, 10.093], [2.559, 7.466, 17.385], [0.852, 4.896, 10.709], [7.268, 7.373, 6.329], [4.265, 6.544, 7.011], [5.743, 9.784, 12.052], [5.257, 3.793, 7.023], [1.049, 0.831, 8.161], [4.044, 6.509, 10.211], [5.643, 7.14, 6.369], [7.098, 10.354, 6.093], [4.757, 2.48, 10.992], [3.218, 9.453, 11.006], [0.276, 7.023, 7.697], [10.056, 10.142, 11.301], [3.78, 8.755, 13.397], [0.197, 3.045, 9.218], [8.124, 0.929, 5.431], [9.854, 5.42, 11.144], [8.428, 10.061, 18.464], [1.185, 1.763, 23.832], [1.186, 7.018, 23.83], [6.438, 2.916, 24.253], [9.861, 9.767, 20.64], [6.476, 3.424, 18.765], [9.94, 8.168, 24.255], [9.937, 9.603, 22.726], [1.072, 0.54, 20.17], [10.022, 1.758, 20.058], [2.931, 8.166, 24.256], [8.185, 7.02, 23.835], [8.185, 0.514, 22.245], [4.685, 0.514, 22.243], [2.936, 4.352, 22.733], [6.436, 8.168, 24.262], [9.936, 5.726, 24.203], [2.986, 4.51, 20.518], [6.457, 9.956, 20.378], [2.732, 7.042, 20.167], [6.479, 9.015, 18.404], [3.014, 8.642, 18.905], [9.78, 8.592, 18.845], [10.077, 5.264, 15.392], [8.189, 3.24, 22.438], [4.686, 5.765, 22.248], [1.189, 5.757, 22.25], [5.059, 0.28, 14.653], [1.187, 3.231, 22.441], [4.685, 7.016, 23.834], [6.433, 0.476, 24.2], [2.935, 9.601, 22.725], [7.958, 2.896, 15.2], [1.186, 8.481, 22.432], [2.939, 5.724, 24.204], [6.437, 4.357, 22.729], [4.601, 4.859, 18.402], [4.517, 5.933, 20.116], [9.943, 4.599, 20.61], [6.435, 9.604, 22.731], [9.94, 4.354, 22.732], [8.368, 5.9, 20.08], [7.986, 5.026, 18.286], [6.427, 4.934, 20.445], [2.986, 3.392, 18.427], [6.937, 7.542, 17.064], [2.934, 2.913, 24.261], [6.593, 2.152, 20.358], [4.686, 3.239, 22.444], [3.06, 5.413, 15.837], [4.771, 8.26, 15.703], [1.333, 6.291, 16.379], [5.568, 3.444, 14.028], [9.935, 0.473, 24.199], [4.687, 8.488, 22.446], [1.185, 0.507, 22.247], [1.402, 4.852, 18.223], [2.921, 9.882, 20.637], [8.185, 5.766, 22.251], [0.786, 2.561, 13.836], [8.278, 6.295, 16.437], [9.936, 2.916, 24.258], [6.434, 5.726, 24.203], [4.723, 2.322, 18.658], [8.186, 1.77, 23.828], [1.168, 5.64, 20.142], [8.185, 8.488, 22.444], [2.934, 0.471, 24.197], [4.685, 1.766, 23.829], [8.215, 0.884, 20.079], [1.138, 9.554, 18.711], [7.904, 7.721, 19.488], [10.173, 3.263, 18.208], [6.567, 5.212, 15.75], [5.911, 2.856, 16.651], [4.985, 1.677, 12.997], [4.683, 0.833, 20.162], [2.934, 10.116, 15.77], [6.812, 4.386, 12.397], [1.487, 1.157, 15.527], [4.953, 7.52, 18.922], [10.266, 7.024, 20.024], [7.077, 7.763, 10.011], [9.97, 7.22, 17.318], [2.19, 4.051, 14.514], [8.057, 2.242, 18.347], [2.398, 1.926, 19.639], [8.624, 7.143, 14.621], [8.211, 1.161, 16.549], [2.835, 1.194, 13.275], [4.785, 6.466, 16.671], [7.439, 2.828, 9.985], [0.331, 0.466, 12.453], [6.487, -0.032, 17.008], [4.638, 0.984, 16.764], [9.058, 2.923, 13.256]]}, "run_times": ["melt and quench of 2 cells with the learned potential PET-MAD, 64 runs (168 atoms): 2,308 to 5,326 s each on 4 vCPUs (AMD EPYC, Intel Xeon).", "r²SCAN relaxation, 125 runs (168 atoms): 147 to 1,434 s each on 16 vCPUs (AMD EPYC, Intel Xeon).", "HSE06 single point, 4 runs (168 atoms): 546 to 1,213 s each on 16 vCPUs (AMD EPYC, Intel Xeon)."]}